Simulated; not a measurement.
{"formula": "Fe2(SeO3)3", "space_group": "P6_3/m", "property": "relaxed structure and ground state", "method": {"name": "RPBE", "program": "dft", "in_general": "The crystal is relaxed with density functional theory in a plane-wave PAW code, using RPBE, a GGA functional, with spin. DFT starts from a learned potential's guess (PET-MAD or PET-OMat) where that lies near the starting structure, and from the starting structure too where the guess goes far. A few collinear magnetic orders are tried wherever a moment survives, and the relaxation keeps the starting symmetry unless such an order lowers it. All this is at 0 K, for perfectly ordered crystals, without zero-point energy, spin–orbit coupling, a Hubbard U or long-range dispersion forces."}, "structure": {"cell": {"a": 8.383, "c": 7.629}, "sites": [["Fe", "4f", "1/3", "2/3", 0.0443], ["Se", "6h", 0.322, 0.0346, 0.25], ["O", "6h", 0.1275, 0.5237, 0.25], ["O", "12i", 0.1711, 0.738, 0.5714]], "relaxed_in": "RPBE", "starting_structure": "a measured one from the Crystallography Open Database", "before_relaxation": {"space_group": "P6_3/m", "cell": {"a": 7.872, "c": 7.326}, "sites": [["Fe", "4f", "1/3", "2/3", 0.0461], ["Se", "6h", 0.3037, 0.0338, 0.25], ["O", "6h", 0.1197, 0.5204, 0.25], ["O", "12i", 0.1794, 0.7627, 0.5707]]}}, "values": {"volume_Å3_per_atom": 16.58, "density_g_per_cm3": 3.52, "formation_energy_eV_per_atom": -0.803, "band_gap_eV": 1.19, "least_direct_gap_eV": 1.23, "magnetic_order": "antiferromagnetic", "net_spin_moment_μB_per_formula_unit": 0.0, "largest_atomic_spin_moment_μB": 3.69}, "measured": ["Measured at an unlisted temperature: a = 7.872 Å and c = 7.326 Å (Kovrugin et al., The Journal of Physical Chemistry C, 2016; COD 1542288). The relaxed volume is 18.1% larger. In the measured cell, the relaxed fractional coordinates put every atom within 0.18 Å of its measured place. One Se atom's 3 nearest O in the measured crystal lie at a mean of 1.69 Å, and in the relaxed one the same atoms lie at a mean of 1.73 Å. Either the calculation or the measurement may be at fault, since published coordinates are often much less sure than the cell."], "notes_on_the_results": {"notes": ["Relaxed Fe₂(SeO₃)₃: space group P6_3/m, 28 atoms in the primitive cell, 16.58 Å³ per atom, 3.52 g/cm³", "Neighbours: Fe has 6 O (3 at 1.95 and 3 at 2.19 Å) [FeO₆ octahedron, uneven bonds, angles 74 to 101°]. Se has 3 O (2 at 1.72 and 1 at 1.75 Å) [SeO₃ trigonal pyramid]. O1 has 1 Se at 1.75 Å and 2 Fe at 2.19 Å. O2 has 1 Se at 1.72 Å and 1 Fe at 1.95 Å (Se–O–Fe 147°). The shortest Fe–Fe distance is 3.14 Å.", "Formation energy: −0.803 eV per atom, from ferromagnetic bcc Fe (space group Im-3m), trigonal Se (space group P3_121) and O₂ molecules.", "Magnetism: antiferromagnetic, with no net moment. Spins are opposed in all of the Fe–Fe pairs at 3.14 Å and in all at 4.49 Å. The spins form alternating (111) layers, 1.8 Å apart. The moments within atomic spheres, whose radii are about 0.4 of each atom's shortest bond and so grow with it, are Fe ±3.69, O2 ±0.10 μB.", "This is the lowest state found from 12 collinear starts. On the structure relaxed from parallel spins, rougher runs with fewer k-points give the states these energies in meV per Fe, by the share of Fe–Fe pairs that are opposed: this order (all at 3.13 Å, all at 4.49 Å and none at 4.88 Å), −75; all at 3.13 Å, all at 4.49 Å and 1/3 at 4.88 Å, −69; all at 3.13 Å, all at 4.49 Å and 2/3 at 4.88 Å, −64; none at 3.13 Å, all at 4.49 Å and half at 4.88 Å, −61; parallel, 0. With each relaxed and with the full k-points, this state lies 76 meV per Fe below parallel spins. The list leaves out further states, from −59 up.", "Band gap (RPBE): 1.19 eV, indirect, from a point near k = (0.26, 0.22, 0.12) to Γ. The least direct gap is 1.23 eV, at a point near k = (0.18, 0.14, 0.13). Here k is in the reciprocal axes of the conventional cell."]}, "run_times": {"this_calculation": ["The learned potential PET-OMat, first guess at the structure, which DFT may not use (28 atoms): 10 s on 4 vCPUs (AMD EPYC).", "RPBE single point, 8 runs (28 atoms): from 8 s (36 k-points, light settings) to 63 s (36 k-points, spin-polarised, light settings) on 4 vCPUs, summing to 5.0 min.", "RPBE single point, 9 runs (spin-polarised): from 12 s (28 atoms, 5×5×5 k-mesh) to 46 s (28 atoms, 6×6×6 k-mesh) on 16 vCPUs, summing to 4.0 min.", "RPBE relaxation, 2 runs (28 atoms, spin-polarised): 22 s (3×3×3 k-mesh, 6 steps) and 32 s (4×4×4 k-mesh, 8 steps) on 16 vCPUs (Intel Xeon).", "RPBE single point with band energies, 3 runs (28 atoms, 5×5×5 k-mesh, spin-polarised): from 23 s (bands at 52 k-points) to 40 s (bands at 48 k-points) on 16 vCPUs, summing to 89 s.", "Together these used 2.0 vCPU-hours."]}}